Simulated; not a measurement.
{"formula": "La3TaO7", "space_group": "P-1", "property": "large polarons", "method": {"name": "r²SCAN, by Fröhlich's model and Feynman's solution of it, from the band masses, the Born charges and the vibrations at Γ", "program": "dft", "known_error": "In our tests on six simple semiconductors and halides, the electrons' coupling lay within 20% of the value that follows from measurements in five (listed by Devreese, arXiv:cond-mat/0004497) and was half of it in CuCl (whose measured phonon we took from memory), and holes, edges of d or f bands and compounds of Pb, Bi or Po weren't tested."}, "notes": ["Spin–orbit coupling is left out. Where an edge is made of the levels of Ta, other than s levels, it can change that carrier's mass severalfold, and the other values change with the mass.", "Masses are in electron masses, at the polar phonons' energy from each band edge, and α is the Fröhlich coupling. The model leaves out short-range forces, which can trap a carrier whatever its α.", "Here k is in the reciprocal vectors of the cell that is given.", "The remaining notes are on the crystal's structure and ground state.", "In a wide-gap oxide of Ti, V, Nb, Ta, Mo or W, the gap in r²SCAN is typically 0 to 15% below the measured edge of absorption, by our tests."], "structure": {"cell": {"a": 6.676, "b": 6.736, "c": 7.867, "alpha": 73.07, "beta": 89.94, "gamma": 83.23}, "sites": [["La", "2i", 0.2541, 0.4673, 0.3861], ["La", "2i", 0.2564, 0.4738, 0.8802], ["La", "2i", 0.4563, 0.9923, 0.2507], ["Ta", "1a", 0, 0, 0], ["Ta", "1b", 0, 0, 0.5], ["O", "2i", 0.0602, 0.9839, 0.2545], ["O", "2i", 0.0785, 0.6875, 0.0667], ["O", "2i", 0.079, 0.6864, 0.5893], ["O", "2i", 0.2804, 0.0662, 0.9556], ["O", "2i", 0.2797, 0.068, 0.5109], ["O", "2i", 0.4377, 0.3534, 0.1622], ["O", "2i", 0.4496, 0.3666, 0.6586]], "relaxed_in": "r²SCAN", "starting_structure": "a guess, made by putting other elements into another crystal's structure, and relaxing or resizing it with learned potentials"}, "values": {"electron_frohlich_coupling": 4.17, "electron_polaron_binding_meV": 292, "electron_polaron_mass_m_e": null, "hole_frohlich_coupling": null, "hole_polaron_binding_meV": null, "hole_polaron_mass_m_e": null, "mean_longitudinal_polar_phonon_meV": 65}, "ground_state": {"method": "r²SCAN", "program": "dft", "energy_above_hull_meV_per_atom": 9, "magnetic_order": "none"}, "notes_on_the_results": {"notes": ["ε∞ is 4.42 and ε₀ is 34.7, and 1/ε∞ − 1/ε₀, as a mean over directions, is 0.197. The longitudinal polar modes that screen most lie between 48 and 82 meV.", "Electrons, at the zone-boundary point k = (0.5, 0, 0): the conductivity mass is 1.8, and α uses ⟨√m⟩² = 2.1. Summed over the polar modes, α is 4.17, and with a mean phonon of 66 meV the length √(ħ/2mω) is 5.2 Å. The polaron is bound by 292 meV, and its mass is 7.1. With the band's anisotropy, the coupling adds to the polaron's mass, to first order, as α = 5.62 would in a round band. By direction and band, the masses run from about 0.81 to 16 or more, so one mass stands for them only roughly. The polaron's mass counts as no value, since at so strong a coupling it rises steeply with any error in α, and the carrier may trap itself.", "Holes, at a point near k = (0.27, 0.02, 0.03): the conductivity mass is 7.1, and α uses ⟨√m⟩² = 6.9. Summed over the polar modes, α is 7.58, and with a mean phonon of 66 meV the length √(ħ/2mω) is 2.9 Å. The polaron is bound by 592 meV, and its mass is 220. With the band's anisotropy, the coupling adds to the polaron's mass, to first order, as α = 8.89 would in a round band. By direction and band, the masses run from about 3.0 to 25 or more, so one mass stands for them only roughly. The polaron's binding and mass are unsure, since so strongly coupled a carrier may well trap itself and hop, which a large polaron's model doesn't describe. Many carriers would lie further from the edge than the band was followed, so the conductivity mass and the polaron's mass are rough. None of these numbers for the holes counts as a value, since in some directions their band turns back short of the energy at which its mass is fitted, so that the fitted masses jump from one direction to the next, and since in r²SCAN another valley at the zone-boundary point k = (0, 0.5, 0), or a flat stretch of the band, lies within 0.05 eV of their edge, and the model leaves that out.", "Each band within 0.12 eV of an edge is calculated out to 0.4 Å⁻¹ from it, and interpolated smoothly between the calculated directions. The conductivity mass is from the carriers' mean squared speed in those bands, by Boltzmann's weights. Their kT is set to two fifths of the phonons' energy, so that a parabolic band's current would be carried at that energy.", "For the coupling and the range of masses, a band is taken as a parabola in each direction, which understates α and the polaron's mass where it flattens further out. Where it doesn't reach the phonons' energy, the parabola is fitted where it comes nearest to that, and is rough. In the coupling, a split-off band counts by its Boltzmann factor at 300 K, or is left out if it's over 0.04 eV away and flat in some direction. A polaron's mass is the conductivity mass times the factor that Feynman's whole solution gives for the ellipsoid that best fits its band.", "The remaining notes are on the crystal's structure and ground state.", "The crystal lies 9 meV per atom above another structure of this formula, one from the Materials Project in space group Cmcm."]}, "run_times": {"this_property": ["r²SCAN DFPT Γ-point phonons, permittivity and Born charges with their ground state (22 atoms, 36 k-points, further k-points of its own for the field's response): 67 s on 16 vCPUs (AMD EPYC).", "r²SCAN single point with band energies, 7 runs (22 atoms, 36 k-points): from 9 s (bands at 15 k-points) to 39 s (bands at 393 k-points) on 16 vCPUs (AMD EPYC), summing to 1.9 min.", "r²SCAN single point with band energies (22 atoms, 36 k-points, bands at 1 k-point): 15 s on 4 vCPUs (AMD EPYC).", "r²SCAN single point with band energies (22 atoms, 36 k-points, bands at 190 k-points): 89 s on 4 vCPUs (Intel Xeon).", "Together these used 56 vCPU-minutes."]}}